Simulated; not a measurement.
{"formula": "TaNi4Ag", "space_group": "F-43m", "property": "Bader charges", "method": {"name": "r²SCAN, with Bader's analysis of the density", "program": "our DFT code", "known_error": "In our tests on over 100 crystals, our DFT code's and VASP's mean charges of an element differed by 0.01 e in the median, and by about 0.3 e at most, in perchlorates, where our DFT code's match a calculation with all the electrons."}, "notes": ["A Bader charge is not an oxidation state: in a salt it's usually smaller, and in an alloy it also counts how the atoms share the space.", "Our own script averages the atoms' charges, and gives any maximum of the density on a bond between two like atoms of a non-metal or metalloid to those atoms.", "Electrons between the atoms, as in an electride, count as an atom's unless the density has a maximum there.", "The values leave out spin–orbit coupling."], "structure": {"cell": {"a": 6.668}, "sites": [["Ta", "4a", 0, 0, 0], ["Ni", "16e", 0.6249, 0.6249, 0.6249], ["Ag", "4c", 0.25, 0.25, 0.25]], "relaxed_in": "r²SCAN", "starting_structure": "a calculated one from the Alexandria database"}, "values": {"mean_charges_e": {"Ta": 1.45, "Ni": -0.3, "Ag": -0.24}, "mean_basin_volumes_Å3": {"Ta": 13.6, "Ni": 11.3, "Ag": 15.3}}, "ground_state": {"method": "r²SCAN", "program": "our DFT code", "energy_above_hull_meV_per_atom": 99, "magnetic_order": "none"}, "run_times": {"this_property": ["Our DFT code, r²SCAN single point with Bader charges (6 atoms, 11×11×11 k-mesh): 25 s on 4 vCPUs (Intel Xeon)."]}}